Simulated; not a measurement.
{"formula": "CuPd3O6", "space_group": "Cmmm", "property": "relaxed structure and formation energy", "method": {"name": "r²SCAN", "program": "dft", "known_error": "On oxides and halides in our tests, it missed measured formation enthalpies by 0.07 eV per atom and volumes by 1% on average. Its competing phases and elements may have used any of our builds. Put on one zero, their energies agreed within 0.13 meV per atom in nine of ten, but about one magnetic run in fifty ended in another state."}, "notes": ["A learned potential took the relaxation's first steps, and DFT finished it. No distortion of lower symmetry was looked for, except any that an order of spins or orbitals brings, so the crystal may be unstable against one.", "The hull is built from a list of measured and predicted phases of these elements, in the same method. Most of those were relaxed by a learned potential and then loosely by DFT, which in a few left the potential's cell as it was.", "In our tests the cohesive energies of 22 transition metals missed by 0.4 eV per atom on average, and a compound carries its elements' errors in proportion.", "A label such as Pd1 counts that element's sites, in the structure's order.", "The formation energy is relative to fcc Cu, fcc Pd (ferromagnetic in r²SCAN, unlike the real metal; the moments lower that metal by about 10 meV per Pd atom) and O₂ molecules.", "Our list of phases has no other structure of this formula, so none was compared.", "r²SCAN binds monovalent Cu in oxides too weakly against divalent Cu and the metal, by about 0.1 eV for each Cu atom in our test against measurement. So it makes Cu₂O unstable against CuO and Cu, though the real one is stable.", "Without a U, r²SCAN can turn an insulating oxide or halide with moments into a metal.", "r²SCAN can give a metal moments that are too large, or that the real one lacks, and can choose the wrong order."], "caution": "Some of these results are doubtful; see the notes after them.", "structure": {"cell": {"a": 7.172, "b": 9.892, "c": 3.082}, "sites": [["Cu", "2a", 0, 0, 0], ["Pd", "2b", 0.5, 0, 0], ["Pd", "4f", 0.25, 0.25, 0.5], ["O", "4j", 0, 0.1427, 0.5], ["O", "8p", 0.2048, 0.3723, 0]], "relaxed_in": "r²SCAN", "before_relaxation": {"source": "a calculated one from the Open Quantum Materials Database", "space_group": "Cmmm", "cell": {"a": 7.183, "b": 9.991, "c": 3.103}, "sites": [["Cu", "2a", 0, 0, 0], ["Pd", "2b", 0.5, 0, 0], ["Pd", "4f", 0.25, 0.25, 0.5], ["O", "4j", 0, 0.1405, 0.5], ["O", "8p", 0.2066, 0.3732, 0]]}}, "values": {"formation_energy_eV_per_atom": -0.574, "energy_above_hull_meV_per_atom": 0, "cohesive_energy_eV_per_atom": 3.9, "band_gap_eV": 0.0, "states_at_fermi_level_per_eV_per_atom": 0.12, "unenhanced_sommerfeld_coefficient_mJ_per_K2_per_mol_of_atoms": 0.29, "density_g_per_cm3": 7.27, "volume_Å3_per_atom": 10.93, "magnetic_order": "antiferromagnetic", "kind_of_order_is_decided_in_this_method": true, "net_moment_μB_per_formula_unit": 0.0, "dimensions_of_bonding": 3, "is_polar": false, "nearest_neighbours_Å": {"Pd–O": 1.94, "Cu–O": 2.09}, "neighbours": {"Cu": "8 O (4 at 2.09 and 4 at 2.46 Å) [distorted CuO₈ cube]", "Pd1": "4 O at 1.94 Å [PdO₄ square, angles 81 to 99°]", "Pd2": "6 O (4 at 1.99 and 2 at 2.08 Å) [PdO₆ octahedron, angles 78 to 102°]", "O1": "2 Pd at 2.08 Å and 2 Cu at 2.09 Å", "O2": "3 Pd (1 at 1.94 and 2 at 1.99 Å) and 1 Cu at 2.46 Å"}, "shortest_distances_of_other_pairs_Å": {"Cu–Cu": 3.08, "Pd–Pd": 3.08, "Cu–Pd": 3.42}, "lowest_mixture_of_other_formulas": [{"formula": "PdO2", "space_group": "Pnnm", "share_of_atoms": 0.6, "formation_energy_eV_per_atom": -0.449, "structure_is_by_analogy": true}, {"formula": "CuPdO2", "space_group": "Pmna", "share_of_atoms": 0.4, "formation_energy_eV_per_atom": -0.711, "structure_is_from": "the Materials Project"}], "energy_above_that_mixture_meV_per_atom": -20}, "notes_on_the_results": {"notes": ["The states at the Fermi level are averaged over about 0.1 eV. Its bands overlap so little that this average may be what gives it most of them, so they and the Sommerfeld coefficient are only rough.", "In a separate calculation of its elastic constants at 0 K, a strain lowered the structure's energy, so it came out mechanically unstable. These values are for it undistorted.", "Through its 8 O, Cu shares edges with 2 Cu and 10 Pd. Through its 4 O, Pd1 shares edges with 2 Cu, and corners with 8 Pd (Pd–O–Pd 121°). Through its 6 O, Pd2 shares edges with 4 Cu and 2 Pd, and corners with 6 Pd (Pd–O–Pd 119 to 121°).", "The relaxed crystal is itself among the listed phases, one from OQMD.", "It has no gap, as the valence and conduction bands overlap, by at least 0.12 eV."]}, "run_times": {"relaxation_and_ground_state": ["The learned potential PET-MAD, first guess at the structure, which DFT may not use (10 atoms): 13 s on 4 vCPUs (AMD EPYC).", "r²SCAN single point, 8 runs (10 atoms): from 11 s (288 k-points, light settings) to 21 s (384 k-points, spin-polarised, light settings) on 4 vCPUs (AMD EPYC), summing to 2.3 min.", "r²SCAN single point, 11 runs (spin-polarised): from 6 s (10 atoms, 288 k-points, light settings) to 28 s (40 atoms, 72 k-points, light settings) on 16 vCPUs (AMD EPYC), summing to 3.0 min.", "r²SCAN relaxation, 2 runs (spin-polarised, 5 steps): 15 s (10 atoms, 360 k-points) and 24 s (20 atoms, 192 k-points) on 16 vCPUs (AMD EPYC).", "r²SCAN single point with band energies, 2 runs (20 atoms, 384 k-points, spin-polarised): 26 s (bands at 13 k-points) and 42 s (bands at 188 k-points) on 16 vCPUs (AMD EPYC).", "Together these used 86 vCPU-minutes."]}}